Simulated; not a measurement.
{"formula": "CaPd2As2", "space_group": "P4/mmm", "property": "relaxed structure and formation energy", "method": {"name": "r²SCAN", "program": "dft", "known_error": "On compounds other than oxides and halides in our tests, it missed measured formation enthalpies by 0.06 eV per atom and volumes by 1.6% on average. Its competing phases and elements may have used any of our builds. Put on one zero, their energies agreed within 0.13 meV per atom in nine of ten, but about one magnetic run in fifty ended in another state."}, "notes": ["A learned potential took the relaxation's first steps, and DFT finished it. No distortion of lower symmetry was looked for, except any that an order of spins or orbitals brings, so the crystal may be unstable against one.", "The hull is built from a list of measured and predicted phases of these elements, in the same method. Most of those were relaxed by a learned potential and then loosely by DFT, which in a few left the potential's cell as it was.", "In our tests the cohesive energies of 22 transition metals missed by 0.4 eV per atom on average, and a compound carries its elements' errors in proportion.", "The states at the Fermi level are averaged over about 0.1 eV.", "The formation energy is relative to fcc Ca, fcc Pd (ferromagnetic in r²SCAN, unlike the real metal; the moments lower that metal by about 10 meV per Pd atom) and black As (not its usual form)."], "structure": {"cell": {"a": 4.206, "c": 5.424}, "sites": [["Ca", "1a", 0, 0, 0], ["Pd", "2e", 0, 0.5, 0.5], ["As", "2h", 0.5, 0.5, 0.2332]], "relaxed_in": "r²SCAN", "before_relaxation": {"source": "a calculated one from the Alexandria database", "space_group": "P4/mmm", "cell": {"a": 4.243, "c": 5.444}, "sites": [["Ca", "1a", 0, 0, 0], ["Pd", "2e", 0, 0.5, 0.5], ["As", "2h", 0.5, 0.5, 0.232]]}}, "values": {"formation_energy_eV_per_atom": -0.767, "energy_above_hull_meV_per_atom": 47, "cohesive_energy_eV_per_atom": 3.97, "band_gap_eV": 0.0, "states_at_fermi_level_per_eV_per_atom": 0.3, "unenhanced_sommerfeld_coefficient_mJ_per_K2_per_mol_of_atoms": 0.7, "density_g_per_cm3": 6.97, "volume_Å3_per_atom": 19.19, "magnetic_order": "none", "dimensions_of_bonding": 3, "is_polar": false, "nearest_neighbours_Å": {"As–As": 2.53, "Pd–As": 2.55, "Ca–As": 3.23}, "neighbours": {"Ca": "8 As at 3.23 Å", "Pd": "4 As at 2.55 Å and 4 Pd at 2.97 Å", "As": "2 As at 2.53 and 2.89 Å, 4 Pd at 2.55 Å and 4 Ca at 3.23 Å"}, "shortest_distances_of_other_pairs_Å": {"Ca–Pd": 3.43}, "lowest_mixture_of_other_formulas": [{"formula": "Ca2Pd3As3", "space_group": "Immm", "share_of_atoms": 0.64, "formation_energy_eV_per_atom": -0.917, "structure_is_by_analogy": true}, {"formula": "CaPd3As2", "space_group": "C2/m", "share_of_atoms": 0.24, "formation_energy_eV_per_atom": -0.775, "structure_is_from": "Alexandria"}, {"formula": "PdAs2", "space_group": "Pa-3", "share_of_atoms": 0.12, "formation_energy_eV_per_atom": -0.345, "structure_is_from": "the Materials Project"}], "energy_above_that_mixture_meV_per_atom": 47}, "measured": ["Measured on CaPd2As2 (I4/mmm): Sommerfeld coefficient 1.3 mJ/(K² mol of atoms) (from 0.45 to 4.5 K, from the normal-state heat capacity, on a single crystal).", "Measured on CaPd2As2 (ThCr2Si2 type, collapsed tetragonal, I4/mmm): band gap 0 eV (a metal, no gap).", "Measured on CaPd2As2 (I4/mmm): band gap 0 eV (a metal, no gap)."], "notes_on_the_results": {"notes": ["Through its 8 As, Ca shares faces with 4 Ca, edges with 4 Ca and 8 Pd, and corners with 16 Pd. Through its 4 As, Pd shares edges with 4 Ca and 6 Pd, and corners with 8 Ca.", "Another structure of this formula, one from the Materials Project in space group I4/mmm, lies 31 meV per atom below the crystal. That structure has a formation energy of −0.798 eV per atom and 18.9 Å³ per atom, and is listed with 5 atoms in its primitive cell. On its own mesh of k-points, that structure's gap is zero in r²SCAN.", "No lower state came from starting with parallel spins."]}, "run_times": {"relaxation_and_ground_state": ["The learned potential PET-MAD, first guess at the structure, which DFT may not use (5 atoms): 8 s on 4 vCPUs (AMD EPYC).", "r²SCAN single point, 5 runs (5 atoms): from 11 s (96 k-points, spin-polarised) to 18 s (864 k-points) on 4 vCPUs (Intel Xeon), summing to 73 s.", "r²SCAN relaxation (5 atoms, 392 k-points, 5 steps): 15 s on 4 vCPUs (Intel Xeon).", "r²SCAN single point with band energies (5 atoms, 490 k-points, bands at 205 k-points): 19 s on 4 vCPUs (Intel Xeon).", "Together these used 7.7 vCPU-minutes."]}}